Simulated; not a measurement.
{"step": "Si• + H₂ → Si–H + H", "site": "a dangling bond on Si, backed by three Si (a centre of the Pb family)", "place": "0.9 Å into the Si from interface 1, the upper (110) face of Si under SiO₂", "stack": "HfO₂/SiO₂ on Si(110)", "series": ["the step X• + H₂ → X–H + H (X is the site's own atom), at the dangling bonds in a stack of HfO₂/SiO₂ on Si(110)"], "model": "The clean cell has 290 atoms and is 10.9 × 11.5 Å in the plane. It repeats 15 Å of Si, 5 Å of amorphous SiO₂, 10 Å of amorphous HfO₂ and 5 Å of amorphous SiO₂, with no vacuum. The cell is a periodic stack of 15 Å of Si(110), at its own r²SCAN lattice in the plane, and 10 Å of amorphous HfO₂, of about 8.9 g/cm³, with 5 Å of amorphous SiO₂ between them on each side. The channel's two faces have 20 Si–O and 4 Si–H bonds. The film has just enough oxygen to close every shell. The learned potentials NEP89 and PET-MAD melted the film and cooled it over about 160 ps, with restraints that kept the faces' chosen bonds, the layers and a small dipole, and kept it from crystallising. It was chosen from several such quenches for a clean gap and a weak field in the channel, in r²SCAN. r²SCAN made and undid 24 defects in it, to let it settle, and relaxed its atoms and its period. A real interface has many local structures, and this is only one model.", "method": "Plane-wave PAW DFT in our DFT code, with waves that fade out about a cutoff of 510 eV and end at 561, the one k-point (¼, ¼, ¼) and 0.01 eV of Gaussian smearing. A model of springs sketched routes for this step, with its possible partners and the sides from which they meet. PET-MAD and another learned potential followed those, and proposed 3 routes. The meta-GGA r²SCAN took a single point at each one's top, and relaxed the ends of each, with all atoms free in a fixed lattice. It ran a climbing-image nudged elastic band of five inner images on 1 of them. The screened hybrid HSE06 then relaxed that route's ends and band again. The values in the double range-separated hybrid HISS and the long-range corrected hybrid LC-ωPBE are single points on HSE06's structures. The values in r²SCAN+rVV10 and the GGA RPBE are single points on r²SCAN's structures. The periodic images of each stage's fitted dipole are removed by this study's own model of layered dielectrics. Every functional's start, top and end were solved with a search for lower electronic states. This is one step at one site of one model, and another mechanism can be lower. The energies have no vibrations, tunnelling or temperature.", "known_errors": "Against 10 measured activation energies of H₂'s reaction with dangling bonds and of the H's loss, with zero-point terms, HSE06 was 0.35 eV off on average (16% of their size). That missed our marks, but beat predicting no change between like cases. The others' mean misses were: HISS 0.36 eV (17%), r²SCAN 0.39 eV (18%). At the Si and Ge of a channel, its barriers counted from H₂ in the gas were on average 0.33 eV too low (21%), and its energies to free an H atom 0.48 eV too high (18%). Some of the measured barriers count from H₂ dissolved in the oxide, which could move that first error by 0.1 eV (6%) either way. Those are all in Si, SiGe, SiC or SiO₂, and no other material's, passivant's or step's energy was checked. In 162 cases drawn at random, a wider search from another seed found a top over 0.1 eV lower in r²SCAN for 11, by up to 1.05 eV (65% of its barrier). In 124 cases, VASP's r²SCAN barrier on the same structures differed by 0.01 eV on average (0.9%). A site alone was relaxed once from the clean stack's structure, with no search for lower forms. ", "notes": ["In HSE06 and r²SCAN the H that is given off ends bonded to Si87, and not as a free atom."], "conventions": "The reaction energy is the end's less the start's. Each is this route's own local minimum, with the reactants or the products side by side, and their lowest form can lie well under it. Atoms keep their numbers in the clean stack, but for added ones and the site's own H, which follow those, and z runs across the layers. Each near atom is given in one periodic image, so a bond may cross the cell's edge. An IAO charge is an atom's charge in our DFT code's intrinsic atomic orbitals.", "bonds_in_HSE06": {"broken": ["H291–H292"], "formed": ["Si87–H292", "Si94–H291"]}, "barrier_eV": {"HSE06": 1.36, "HISS": 1.35, "LC-ωPBE": 1.3, "r²SCAN": 1.34, "r²SCAN+rVV10": 1.33, "RPBE": 1.45}, "reverse_barrier_eV": {"HSE06": 0.98, "HISS": 0.92, "LC-ωPBE": 0.86, "r²SCAN": 0.94, "r²SCAN+rVV10": 0.91, "RPBE": 1.1}, "reaction_energy_eV": {"HSE06": 0.38, "HISS": 0.43, "LC-ωPBE": 0.44, "r²SCAN": 0.4, "r²SCAN+rVV10": 0.42, "RPBE": 0.35}, "eV over the neutral dangling bond alone and H₂ in the gas": {"start": {"HSE06": 0.45, "HISS": 0.39, "LC-ωPBE": 0.45, "r²SCAN": 0.39, "r²SCAN+rVV10": 0.29, "RPBE": 0.8}, "top": {"HSE06": 1.81, "HISS": 1.75, "LC-ωPBE": 1.74, "r²SCAN": 1.73, "r²SCAN+rVV10": 1.62, "RPBE": 2.25}, "end": {"HSE06": 0.84, "HISS": 0.82, "LC-ωPBE": 0.88, "r²SCAN": 0.79, "r²SCAN+rVV10": 0.71, "RPBE": 1.15}}, "eV over the neutral passivated site alone and a free H atom": {"start": {"HSE06": -1.08, "HISS": -1.06, "LC-ωPBE": -0.96, "r²SCAN": -1.26, "r²SCAN+rVV10": -1.34, "RPBE": -1.04}, "top": {"HSE06": 0.28, "HISS": 0.3, "LC-ωPBE": 0.34, "r²SCAN": 0.07, "r²SCAN+rVV10": -0.01, "RPBE": 0.42}, "end": {"HSE06": -0.7, "HISS": -0.62, "LC-ωPBE": -0.52, "r²SCAN": -0.87, "r²SCAN+rVV10": -0.92, "RPBE": -0.68}}, "reaction_energy_between_the_separated_parts_eV": {"HSE06": 1.53, "HISS": 1.45, "LC-ωPBE": 1.4, "r²SCAN": 1.66, "r²SCAN+rVV10": 1.63, "RPBE": 1.83}, "agreement_of_the_functionals": {"spread_of_the_barrier": "0.15 eV, or 11% of HSE06's barrier", "all_give_the_reaction_energy_one_sign": true}, "paths": {"HSE06": {"distance_along_it_angstrom": [0.0, 0.91, 1.77, 2.68, 3.75, 4.49, 5.72], "uncorrected_energy_eV": [0.0, 0.02, 0.14, 1.36, 0.95, 0.65, 0.38], "lengths_angstrom": {"Si87–H292": [3.35, 3.32, 3.02, 3.05, 2.56, 2.41, 1.55], "Si94–H291": [3.18, 2.5, 2.24, 1.5, 1.46, 1.47, 1.47], "H291–H292": [0.74, 0.74, 0.75, 1.47, 1.97, 2.23, 2.27]}}, "r²SCAN": {"distance_along_it_angstrom": [0.0, 0.96, 1.72, 3.01, 4.2, 4.73, 6.09], "uncorrected_energy_eV": [0.0, 0.02, 0.05, 1.34, 0.69, 0.61, 0.4], "lengths_angstrom": {"Si87–H292": [3.36, 3.35, 3.13, 3.04, 2.57, 2.5, 1.56], "Si94–H291": [3.24, 2.75, 2.35, 1.49, 1.47, 1.48, 1.47], "H291–H292": [0.74, 0.74, 0.74, 1.54, 2.04, 2.21, 2.29]}}}, "hydrogen's_vibrations_in_r²SCAN": {"moving_atoms_with_all_others_held": ["H291", "H292"], "harmonic_modes_per_cm": {"start": [155, 295, 360, 446, 623, 4478], "top": ["578i", 305, 399, 489, 621, 2121], "end": [496, 612, 813, 938, 1705, 2279], "H₂ in the gas": [4437]}, "zero_point_energy_to_add_eV": {"barrier": {"H": -0.15, "D": -0.106}, "top_over_H₂_in_the_gas": {"H": -0.03, "D": -0.02}, "reverse_barrier": {"H": -0.18, "D": -0.127}, "reaction_energy": {"H": 0.03, "D": 0.021}}}, "rates": {"about": "Estimates as (kT/h) exp(−barrier/kT), with any zero-point term above, and with no entropy or tunnelling. They are for atoms that already lie as at that end, so the supply of a reactant isn't in them. A barrier under 0.15 eV has none, nor has a path with no top between its ends, or an end that is held or that lies over a dip. The isotope ratio is from the harmonic partition functions of the modes above. An error of 0.1 eV is a factor of 18 at 125 °C, and of 6 at 400 °C.", "forward at 125 °C": {"log10_per_second": {"HSE06": -2.4, "HISS": -2.3, "LC-ωPBE": -1.6, "r²SCAN": -2.1, "r²SCAN+rVV10": -2.0, "RPBE": -3.5}, "spread_in_decades": 1.9, "rate_over_that_with_D_for_every_moving_H": 4.8}, "forward at 400 °C": {"log10_per_second": {"HSE06": 4.1, "HISS": 4.2, "LC-ωPBE": 4.5, "r²SCAN": 4.2, "r²SCAN+rVV10": 4.3, "RPBE": 3.4}, "spread_in_decades": 1.1, "rate_over_that_with_D_for_every_moving_H": 2.9}, "reverse at 125 °C": {"log10_per_second": {"HSE06": 2.8, "HISS": 3.6, "LC-ωPBE": 4.3, "r²SCAN": 3.3, "r²SCAN+rVV10": 3.7, "RPBE": 1.3}, "spread_in_decades": 3.0, "rate_over_that_with_D_for_every_moving_H": 3.7}, "reverse at 400 °C": {"log10_per_second": {"HSE06": 7.2, "HISS": 7.6, "LC-ωPBE": 8.1, "r²SCAN": 7.5, "r²SCAN+rVV10": 7.7, "RPBE": 6.3}, "spread_in_decades": 1.8, "rate_over_that_with_D_for_every_moving_H": 2.1}}, "electrons_in_HSE06": {"gap of Si, eV": 1.13, "start": {"iao_charges": {"H291": -0.01, "H292": -0.01, "Si94": -0.09}, "hirshfeld_spins": {"Si94": 0.53}, "localised orbitals over the valence edge of Si": [{"eV": 0.14, "spin": "up", "filling": 1.0, "largest_shares": {"Si94": 0.36, "Si87": 0.06}}, {"eV": 1.54, "spin": "down", "filling": 0.0, "largest_shares": {"Si94": 0.28, "Si87": 0.04, "Si89": 0.04}}]}, "top": {"iao_charges": {"H291": -0.06, "H292": -0.02, "Si94": 0.01}, "hirshfeld_spins": {"H292": 0.59, "Si94": 0.12}}, "end": {"iao_charges": {"H291": -0.09, "H292": -0.1, "Si94": 0.11}, "hirshfeld_spins": {"Si94": 0.3, "Si87": 0.14, "Si79": 0.09, "H292": 0.09}, "localised orbitals over the valence edge of Si": [{"eV": 0.2, "spin": "up", "filling": 1.0, "largest_shares": {"Si94": 0.22, "H292": 0.1, "Si79": 0.09, "Si87": 0.07}}, {"eV": 1.34, "spin": "down", "filling": 0.0, "largest_shares": {"Si94": 0.2, "H292": 0.1, "Si87": 0.08, "Si79": 0.08}}]}}, "ends_in_HSE06": {"start": [{"atom": "H291", "bonds_angstrom": {"H292": 0.738}}, {"atom": "H292", "bonds_angstrom": {"H291": 0.738}}, {"atom": "Si94", "bonds_angstrom": {"Si89": 2.299, "Si79": 2.306, "Si87": 2.333}, "bond_angles_degrees": [107.0, 115.4, 117.7]}], "end": [{"atom": "H291", "bonds_angstrom": {"Si94": 1.467}}, {"atom": "H292", "bonds_angstrom": {"Si87": 1.546}}, {"atom": "Si94", "bonds_angstrom": {"H291": 1.467, "Si79": 2.313, "Si89": 2.329}, "bond_angles_degrees": [107.1, 110.8, 112.4]}]}, "near_atoms_in_HSE06_angstrom": {"start": {"H292": [0.08, 0.24, 0.55], "H291": [-0.64, 0.28, 0.39], "O252": [1.91, 0.58, 1.45], "O167": [-2.18, -1.2, 0.94], "Si94": [0.47, -0.51, -2.48], "O99": [-1.45, 1.97, -1.0], "O152": [2.05, -1.56, -0.08], "O101": [-0.95, -2.7, -0.73], "Si212": [-1.35, -2.59, 0.81], "Si277": [2.91, -0.3, 0.51], "Si87": [-0.81, 1.44, -2.45], "Si136": [-0.62, 3.2, -0.25], "O223": [-0.24, -2.56, 1.99], "O103": [0.91, 3.11, -0.88], "O163": [-0.7, 3.08, 1.33], "Si89": [-0.65, -2.52, -2.35], "O105": [3.54, 0.6, -0.71], "Si175": [-3.57, -0.99, 0.18], "Si142": [1.83, 0.93, 3.03], "O100": [-3.52, -0.64, -1.39], "O202": [0.31, 1.18, 3.64], "Si91": [0.68, 3.22, -2.55], "O286": [-2.81, 1.4, 2.89], "Si79": [1.96, -0.68, -4.23], "Si93": [4.52, 1.0, -2.0], "Si76": [-2.29, 1.24, -4.21], "Si67": [0.56, -0.7, -6.1]}, "top, those over 0.1 Å from the start": {"H292": [0.0, 0.0, 0.0], "H291": [0.94, -0.23, -1.12], "O167": [-2.1, -1.13, 0.89], "O152": [2.14, -1.64, 0.0], "Si87": [-0.9, 1.46, -2.52]}, "end, those over 0.1 Å from the start": {"H292": [-1.08, 0.03, -1.69], "H291": [1.16, -0.05, -1.38], "O252": [1.79, 0.52, 1.43], "O167": [-2.05, -1.11, 0.82], "Si94": [0.5, -0.48, -2.61], "O99": [-1.61, 2.19, -0.9], "O101": [-0.82, -2.69, -0.74], "Si87": [-1.08, 1.45, -2.3], "Si136": [-0.65, 3.32, -0.19], "O163": [-0.68, 3.18, 1.39], "Si91": [0.6, 3.1, -2.5], "Si79": [2.04, -0.72, -4.33]}}, "run_times": ["r²SCAN relaxation in our DFT code (290 atoms): 198 s on 16 vCPUs (AMD EPYC).", "r²SCAN single point with a search for lower states in our DFT code, 4 runs (289 to 291 atoms): 184 to 305 s each on 32 vCPUs (AMD EPYC, Intel Xeon).", "sketches of the reaction's routes from a model of springs: 4 s on 2 vCPUs (AMD EPYC).", "searches for saddles and their ends with a learned potential, and not DFT (291 atoms): 22 s on one shared H100.", "r²SCAN single point in our DFT code, 3 runs (291 atoms): 144 to 241 s each on 16 vCPUs (AMD EPYC).", "r²SCAN relaxation of a reaction's end in our DFT code, 7 runs (289 to 291 atoms): 325 to 1,012 s each on 16 vCPUs (AMD EPYC, AMD EPYC 9755, Intel Xeon).", "search of the reaction's routes with the learned potential PET-MAD (291 atoms): 635 s on 16 vCPUs (Intel Xeon).", "r²SCAN elastic band in our DFT code (291 atoms): 3,199 s on 32 vCPUs (AMD EPYC).", "r²SCAN single point with a search for lower states in our DFT code (291 atoms): 20 s on one H100.", "HSE06 relaxation in our DFT code (290 atoms): 464 s on 32 vCPUs (AMD EPYC).", "HSE06 single point with a search for lower states in our DFT code (290 atoms): 86 s on one H200.", "HSE06 relaxation of a reaction's end in our DFT code, 2 runs (291 atoms): 1,103 to 1,301 s each on 32 vCPUs (AMD EPYC).", "HSE06 elastic band in our DFT code (291 atoms): 17,751 s on 60 vCPUs (Intel Xeon).", "HSE06 single point with a search for lower states in our DFT code, 3 runs (289 to 291 atoms): 62 to 89 s each on one H100.", "HSE06 single point with a search for lower states in our DFT code (291 atoms): 1,293 s on 60 vCPUs (AMD EPYC).", "HSE06 relaxation of a reaction's end in our DFT code (289 atoms): 43 s on one H100.", "HISS single point with a search for lower states in our DFT code, 4 runs (289 to 291 atoms): 79 to 108 s each on one H100.", "HISS single point with a search for lower states in our DFT code (290 atoms): 100 s on one H200.", "RPBE single point with a search for lower states in our DFT code, 5 runs (289 to 291 atoms): 107 to 310 s each on 32 vCPUs (AMD EPYC, AMD EPYC 9755, Intel Xeon).", "r²SCAN+rVV10 single point with a search for lower states in our DFT code (291 atoms): 20 s on one H100.", "r²SCAN+rVV10 single point with a search for lower states in our DFT code, 4 runs (289 to 291 atoms): 116 to 449 s each on 32 vCPUs (AMD EPYC, AMD EPYC 9755, Intel Xeon).", "LC-ωPBE single point with a search for lower states in our DFT code, 4 runs (289 to 291 atoms): 150 to 350 s each on one H100.", "LC-ωPBE single point with a search for lower states in our DFT code (290 atoms): 151 s on one H200.", "r²SCAN displacements of hydrogen in our DFT code, which needed a larger machine: 260 s on 16 vCPUs (AMD EPYC 9R45).", "r²SCAN displacements of hydrogen in our DFT code (291 atoms): 1,031 s on 32 vCPUs (Intel Xeon).", "r²SCAN displacements of hydrogen in our DFT code, 2 runs (291 atoms): 1,700 to 1,988 s each on 16 vCPUs (Intel Xeon, Intel Xeon 6975P-C)."]}